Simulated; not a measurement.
{"formula": "TlP5", "space_group": "Pmc2_1", "property": "large polarons", "method": {"name": "r²SCAN, by Fröhlich's model and Feynman's solution of it, from the band masses, the Born charges and the vibrations at Γ", "program": "dft", "known_error": "In our tests on six simple semiconductors and halides, the electrons' coupling lay within 20% of the value that follows from measurements in five (listed by Devreese, arXiv:cond-mat/0004497) and was half of it in CuCl (whose measured phonon we took from memory), and holes, edges of d or f bands and compounds of Pb, Bi or Po weren't tested."}, "notes": ["Spin–orbit coupling is left out. Where an edge is made of the levels of Tl, other than s levels, it can change that carrier's mass severalfold, and the other values change with the mass.", "Masses are in electron masses, at the polar phonons' energy from each band edge, and α is the Fröhlich coupling. The model leaves out short-range forces, which can trap a carrier whatever its α.", "Here k is in the reciprocal vectors of the cell that is given.", "The remaining notes are on the crystal's structure and ground state.", "The gap in r²SCAN is typically 20 to 30% too narrow, by our tests."], "caution": "Some of these results are doubtful; see the notes after them.", "structure": {"cell": {"a": 6.507, "b": 7.106, "c": 12.334}, "sites": [["Tl", "2a", 0, 0.0247, 0], ["Tl", "2b", 0.5, 0.2223, 0.3412], ["P", "2a", 0, 0.3483, 0.8313], ["P", "2a", 0, 0.3521, 0.2992], ["P", "2a", 0, 0.3877, 0.1266], ["P", "2b", 0.5, 0.1805, 0.9817], ["P", "2b", 0.5, 0.352, 0.834], ["P", "2b", 0.5, 0.3851, 0.1125], ["P", "4c", 0.2499, 0.2248, 0.7329], ["P", "4c", 0.2466, 0.4107, 0.5833]], "relaxed_in": "r²SCAN", "starting_structure": "a measured one from the Crystallography Open Database"}, "values": {"electron_frohlich_coupling": null, "electron_polaron_binding_meV": null, "electron_polaron_mass_m_e": null, "hole_frohlich_coupling": null, "hole_polaron_binding_meV": null, "hole_polaron_mass_m_e": null, "mean_longitudinal_polar_phonon_meV": null}, "ground_state": {"method": "r²SCAN", "program": "dft", "energy_above_hull_meV_per_atom": 0, "magnetic_order": "none"}, "notes_on_the_results": {"notes": ["A polar vibration is so soft that the coupling depends on small errors in the forces. The lowest polar one lies at 17 cm⁻¹, and its kinetic energy is 53% P and 47% Tl. Adding (2.5 meV)² to the square of each vibration's energy changes the coupling by more than our limit of 8%.", "ε∞ is 10.15 and ε₀ is too large to be sure of, and 1/ε∞ − 1/ε₀, as a mean over directions, is 0.0568. The longitudinal polar modes that screen most lie between 3 and 19 meV. One mean stands for them only roughly. Of all this, only ε∞ counts as a value.", "Electrons, at the zone-boundary point k = (0, 0.5, 0): the conductivity mass is 0.61, and α uses ⟨√m⟩² = 0.61. Summed over the polar modes, α is 2.22, and with a mean phonon of 6 meV the length √(ħ/2mω) is 31.5 Å. The polaron is bound by 14.3 meV, and its mass is 0.94. None of these numbers for the electrons counts as a value, since they rest on that soft vibration, and since in r²SCAN another valley at a point near k = (0.5, 0.33, 0), or a flat stretch of the band, lies within 0.05 eV of their edge, and the model leaves that out.", "Holes, at a point near k = (0.43, 0.1, 0): the conductivity mass is 1.8, and α uses ⟨√m⟩² = 0.85. Summed over the polar modes, α is 2.53, and with a mean phonon of 6 meV the length √(ħ/2mω) is 26.8 Å. The polaron is bound by 16.4 meV, and its mass is 2.7. With the band's anisotropy, the coupling is taken to add to the polaron's mass as α = 2.23 would in a round band. None of these numbers for the holes counts as a value, since they rest on that soft vibration.", "The lowest vibration at Γ, at 11 cm⁻¹, is too near zero to tell whether the crystal would distort.", "With so narrow a calculated gap, ε∞ and a light band's mass can be far off, and the polarons' values with them.", "The remaining notes are on the crystal's structure and ground state.", "Its volume ends 5% larger than in the measured structure from which it began, which is beyond the usual error."]}, "run_times": {"this_property": ["r²SCAN DFPT Γ-point phonons, permittivity and Born charges with their ground state (24 atoms, 48 k-points, further k-points of its own for the field's response): 4.2 min on 16 vCPUs (Intel Xeon).", "r²SCAN DFPT Γ-point phonons with their ground state (24 atoms, 150 k-points): 8.7 min on 16 vCPUs (Intel Xeon).", "r²SCAN single point with band energies, 2 runs (24 atoms, 18 k-points): 23 s (bands at 56 k-points) and 72 s (bands at 197 k-points) on 16 vCPUs (Intel Xeon).", "r²SCAN single point with band energies, 4 runs (24 atoms, 18 k-points): from 21 s (bands at 1 k-point) to 36 s (bands at 10 k-points) on 4 vCPUs (Intel Xeon), summing to 1.8 min.", "Together these used 4.0 vCPU-hours."]}}